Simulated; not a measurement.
{"fragment": "TiCl3", "formula": "TiCl3", "covered_by": "Si*, 18 in the cell, or 13.2 a nm²", "face": "C54-TiSi₂(111)", "about": "Part of a network of reactions for the thermal atomic layer deposition of TiSi2 on itself. The slab was cut from the crystal at rev-vdW-DF2's lattice (a = 4.805, b = 8.267, c = 8.541 Å), and is 6.9 Å thick, with its lowest 42% of atoms held and Si outermost. In rev-vdW-DF2 it had the lowest surface energy of 26 endings of 9 low-index faces that aren't polar, each in its smallest cell, at chemical potentials midway between those of the film's equilibria with its two neighbouring solids. In rev-vdW-DF2's tests of this slab with Cl, CO and an adatom, a finer k-mesh than the energies' moved an energy of adsorption by up to 0.01 eV (1.1%), a wider cell (where the site was the same) by 0.006 eV (0.5%), and more held layers by 0.04 eV (3.5%), where the percentages are of those energies' mean size. The film is taken to be this form of the crystal, though it may grow in another, or be amorphous.", "method": "Plane-wave PAW DFT in our DFT code. rev-vdW-DF2 made the structures and vibrations, from starts that learned potentials proposed, and r²SCAN+rVV10, optB88-vdW and RPBE are single points on those structures. optB88-vdW is close kin to rev-vdW-DF2, so their agreement shows little. RPBE has no dispersion, so it binds large fragments too weakly, to the slab and to each other. A star marks what is adsorbed. Energies are electronic, with no zero-point energy unless they say so. PET-MAD ran with D3 dispersion. The slab is Ti24Si48, with its lowest 30 atoms held, in a cell of 1.36 nm² by 25 Å, with a dipole correction. Its k-mesh is 2×2 shifted for structures and 3×3 for energies, which are extrapolated from a Gaussian smearing of 0.2 eV. Each energy had a search for lower electronic states. rev-vdW-DF2's also tested for a magnet, and the other methods have spin only where it found one. In a bond or a structure the slab's atoms are marked (s) and the layer's (l), and z is from the slab's highest atom under the layer alone. Atoms count as bonded within 1.22 times the sum of their covalent radii plus 0.1 Å, and hollows of different stacking aren't told apart. Wavenumbers are with the slab held still, so by the reduced mass the stretch of a bond to one of its atoms is too low, by up to about half where that atom is much the lighter. The layer is held still too, so the stretch of a heavy atom's bond to one of its light atoms can be several times too low. The layer serves as the surface. Its atoms stay near their places in the lowest arrangement found in which all touch the slab, and none of the slab's moves by over about 1.8 Å. Each energy is taken against that layer alone. Whatever the equation names is added to the whole layer. Whether such a layer would form, or last at a process's temperature, isn't tested here.", "the_layer_alone_in_rev-vdW-DF2": {"copies_by_their_bonds": {"Si to 4 Si and 2 Ti": 6, "Si to 2 Si and 1 Ti": 6, "Si to 3 Si and 1 Ti": 3, "Si to 1 Si": 3}, "contacts_of_bonding_length_between_copies": {"Si–Si": 27}, "it_rebuilds_the_face": "It moves atoms of the slab by up to about 1.1 Å."}, "known_errors": ["Against 9 binding energies of H, O and small molecules on Ru, Rh and Ir, derived from measurements, the mean absolute error was 0.33 eV (29% of the mean size) in rev-vdW-DF2, 0.49 (43%) in r²SCAN+rVV10, 0.33 (29%) in optB88-vdW and 0.29 (25%) in RPBE. In rev-vdW-DF2, all of them were too strong. RPBE's error is mostly that of NH₃ and two alkanes, which it binds too weakly or not at all. In rev-vdW-DF2, 7 differences between them of over 0.2 eV (0.61 on average) were 25% off, and 100% had the right sign. So rev-vdW-DF2 missed our pass mark (0.2 eV and 25%, with differences under 50% off and 85% right in sign). Trends between faces are barely tested. No measured case had a halogen, a precursor or a large ligand, or was on Mo or a compound.", "In all 26 whole reactions that were checked against tabulated enthalpies (of metal halides, carbonyls and RuO₄), all four methods put the way from the gaseous precursor to the film too far uphill, by a mean 1.6 to 1.9 eV a molecule (47% to 57% of the mean size). Their spread doesn't show this error, and how it's shared among the steps is unknown.", "That check is of clean faces. Among spectators only two values were checked, water's binding among O on Ru and CO's barrier to burning among O on Rh (with 0.44 of a layer, against the measured 0.5), and the mean absolute error was 0.18 eV (20% of the mean size) in rev-vdW-DF2, 0.33 (37%) in r²SCAN+rVV10, 0.18 (21%) in optB88-vdW and 0.27 (30%) in RPBE. These are too few for a pass.", "A lower arrangement may exist. A fragment that is no step's reactant has seldom had such a start.", "Of 161 random states and tops on covered faces, a search twice as long from another seed found one lower by over 0.1 eV for 29 (18%), by 1.12 eV at most, and only a higher one for 25. It found one for 1 of the 2 that had none.", "In 14 random cases with no spin in the narrower cells, VASP's r²SCAN+rVV10 gave the saddles' heights over their two ends within 0.008 eV of this program's on average (1.0% of their mean size), and 0.04 eV at worst."], "search": "The learned potential PET-MAD relaxed 112 starts, and then 64 changes to the lowest. Another learned potential relaxed the lowest again, with more starts. DFT relaxed 5 of the proposed structures.", "reaction": "TiCl3(g) → TiCl3*", "its_energy_eV": {"covered": {"rev-vdW-DF2": -2.17, "r²SCAN+rVV10": -2.13, "optB88-vdW": -2.18, "RPBE": -1.14, "range": "1.04 eV, 55% of their mean size (0.05 eV without RPBE)", "signs": "agree"}, "clean": {"rev-vdW-DF2": -1.95, "r²SCAN+rVV10": -1.8, "optB88-vdW": -1.98, "RPBE": -0.89}}, "rise_from_the_clean_face_eV": {"rev-vdW-DF2": -0.22, "r²SCAN+rVV10": -0.34, "optB88-vdW": -0.21, "RPBE": -0.25, "range": "0.13 eV, 51% of their mean size (0.13 eV without RPBE)", "signs": "agree"}, "in_rev-vdW-DF2": {"bonded": "Ti to 3 Si", "bonded_on_the_clean_face": "Ti to 2 Si and 1 Ti", "bonds_to_the_slab_Å": {"Ti1–Si(l)": [2.69, 2.69, 2.75]}, "own_bonds_Å": {"Ti1–Cl2": 2.25, "Ti1–Cl3": 2.23, "Ti1–Cl4": 2.22}, "bader_charge_e": 0.04, "bader_charges_e": {"Ti1": 1.69, "Cl2": -0.56, "Cl3": -0.55, "Cl4": -0.54}, "work_function_eV": {"the_layer_alone": 4.98, "with_it": 5.52}, "wavenumbers_cm-1": "42 43 54 78 88 92 117 127 208 362 404 427", "structure_Å": "Ti1 0.00 0.00 3.54; Cl2 -2.14 -0.66 3.78; Cl3 0.17 2.10 4.28; Cl4 1.21 -1.42 4.75; Si(l) 0.19 -1.53 1.34; Si(l) -0.85 0.89 1.08; Si(l) 2.20 0.58 2.09"}, "run_times": ["a search for a fragment's layers with the learned potential PET-MAD (102 atoms): 2,171 s on 16 vCPUs (AMD EPYC).", "anneals by molecular dynamics, and relaxations with a learned potential, and not DFT (90 atoms): 84 s on one shared H100.", "relaxations with a learned potential, and not DFT, 2 runs (90 to 94 atoms): 1 to 23 s each on one shared H100.", "rev-vdW-DF2 relaxation of a slab in our DFT code, 10 runs (90 to 94 atoms): 55 to 244 s each on 16 vCPUs (AMD EPYC, Intel Xeon).", "rev-vdW-DF2 single point on a slab in our DFT code, with a search for lower electronic states, 4 runs (90 to 94 atoms): 19 to 805 s each on 16 vCPUs (AMD EPYC, Intel Xeon).", "a search for a fragment's poses with the learned potential PET-MAD (94 atoms): 613 s on 16 vCPUs (AMD EPYC).", "r²SCAN+rVV10 single point on a slab in our DFT code, with a search for lower electronic states, 2 runs (90 to 94 atoms): 199 to 379 s each on 16 vCPUs (Intel Xeon).", "optB88-vdW single point on a slab in our DFT code, with a search for lower electronic states, 2 runs (90 to 94 atoms): 34 to 87 s each on 16 vCPUs (AMD EPYC, Intel Xeon).", "RPBE single point on a slab in our DFT code, with a search for lower electronic states, 2 runs (90 to 94 atoms): 45 to 48 s each on 16 vCPUs (Intel Xeon).", "rev-vdW-DF2 force constants of an adsorbate by finite differences in our DFT code (94 atoms): 452 s on 16 vCPUs (AMD EPYC)."]}